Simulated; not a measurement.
{"formula": "Na2MgCrH6", "space_group": "P4/mmm", "property": "band gap", "method": {"name": "HSE06, without phonons or spin–orbit coupling", "program": "dft", "known_error": "In our tests HSE06 closed several narrow gaps, of up to 0.3 eV, and an optical one of 0.75 eV. A zero can also be false where the real crystal has a lower symmetry."}, "notes": ["The run keeps the crystal's symmetry, so it could miss a gap that needs orbitals or charges to order.", "The remaining notes are on the crystal's structure and ground state.", "r²SCAN can give a metal moments that are too large, or that the real one lacks, and can choose the wrong order.", "r²SCAN puts the magnetic metals Cr, Fe and Co too low in energy beside many of their compounds, so this crystal's energy above the hull may be too high."], "caution": "The crystal's structure or ground state is in some doubt; see the notes after the results.", "structure": {"cell": {"a": 3.782, "c": 7.397}, "sites": [["Na", "2g", 0, 0, 0.2622], ["Mg", "1c", 0.5, 0.5, 0], ["Cr", "1d", 0.5, 0.5, 0.5], ["H", "2e", 0, 0.5, 0.5], ["H", "2f", 0, 0.5, 0], ["H", "2h", 0.5, 0.5, 0.2613]], "relaxed_in": "r²SCAN", "starting_structure": "a calculated one, made by putting other elements into a structure from the Materials Project or the Crystallography Open Database and relaxing it with the learned potential PET-OMat"}, "values": {"band_gap_eV": 0.0}, "ground_state": {"method": "r²SCAN", "program": "dft", "energy_above_hull_meV_per_atom": 38, "band_gap_eV": 0.0, "magnetic_order": "antiferromagnetic", "kind_of_order_is_decided_in_this_method": false}, "notes_on_the_results": {"notes": ["The remaining notes are on the crystal's structure and ground state.", "The magnetic order is undecided, since the lowest states are too close to rank with confidence."]}, "run_times": {"this_property": ["HSE06 single point with band energies (20 atoms, 98 k-points, bands at 3 k-points, spin-polarised): 73 s on 16 vCPUs (Intel Xeon).", "PBEsol+U single point, 2 runs (20 atoms, 16 k-points, spin-polarised): 8 to 11 s each on 4 vCPUs (Intel Xeon).", "PBEsol+U search for the lowest filling of the orbitals (20 atoms, 16 k-points, spin-polarised, light settings): 6 s on 4 vCPUs (Intel Xeon).", "HSE06 single point (20 atoms, 98 k-points, spin-polarised): 31 s on 16 vCPUs (Intel Xeon).", "Together these used 29 vCPU-minutes."]}}